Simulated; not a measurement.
{"material": "AlN with Sc on 41.7% of the cation sites, as a (0001) film at -3% biaxial strain", "series": ["AlN with n Sc on cation sites, in a cell of 48 formula units, as a film at -3% strain: the number n changes", "AlN with 20 Sc on cation sites, in a cell of 48 formula units, as a film: the strain changes"], "method": "Plane-wave PAW DFT in our DFT code, with static nuclei, in a neutral periodic cell of 48 formula units, Al28Sc20N48. Structures were searched with the learned potential PET-MAD, which also proposed the steps, and relaxed on r²SCAN+rVV10's forces at the k-point (¼, ¼, ¼). Values in r²SCAN, PBEsol and LDA are each relaxed again in that functional, on its own lattice, and HSE06's are single points on the r²SCAN+rVV10 structures. Energies, gaps and charges are taken on four k-points that include Γ, after a search for lower electronic states, which also tries spin in the main method, and in the others if the gap is narrow. A gap is between the last filled and the first empty level there, a defect's included. The smooth cutoff is centred at 570 eV, or 510 eV in HSE06. The film is a bulk cell with no surfaces, whose plane is held at this strain from the same composition's stress-free wurtzite phase (positive is tensile). Its height is free. The cations are in one fixed quasi-random arrangement. Coordinations are Hoppe's effective ones, with their weighted bond lengths. The layered structure is the wurtzite's own cell, relaxed with each column's mean buckling held at zero, so it needn't be a minimum. Two cells' levels are lined up by the mean electrostatic potential at their N atoms. There is no vibrational, surface or interface energy.", "known_errors": ["The checks against measurements give mean differences, for r²SCAN+rVV10 unless another method is named. Our marks were set beforehand. A value's is in brackets, and changes between compositions or stresses have to be within 50% of their size, with 80% going the right way.", "The lattice constant a, against AlScN and GaScN films: 0.8% off on 13 values (mark 1%); the changes are 31% off; 9 of 9 go the right way. This met our marks.", "The ratio c/a, against AlScN, AlBN, GaScN and ZnMgO films: 0.9% off on 20 values (mark 1.5%); the changes are 33% off; 12 of 12 go the right way. This met our marks.", "The HSE06 gap, against AlScN, AlBN, AlYN and ZnMgO films: 12% off on 13 values (mark 10%); the changes are 39% off; 7 of 8 go the right way. This missed our marks.", "The dopant's share past which rock salt is lower than wurtzite, against where it first appears in films: 33% off on 4 values (mark 25%). This missed our marks. It's 49% against 35 to 40% in AlScN, 37% against 58% in ZnMgO, and 19% against 30% in AlCrN.", "Other dopants weren't checked, nor the effects of vacancies or strain.", "VASP's r²SCAN+rVV10 differs by 1% on 7 energies (of 339 meV per formula unit on average).", "In undoped crystals, on 33 energies (of 350 meV per formula unit on average), the differences from the RPA are 3% for r²SCAN+rVV10, 5% for r²SCAN, 9% for PBEsol, 6% for LDA and 4% for HSE06.", "A doped cell's stress-free phases are searched twice, the second time harder. So a lower form may remain.", "Another quasi-random arrangement of the dopants changed 36 energies between phases by 5% on average, and 27 meV per formula unit at most."], "doubts": ["Some of these results are doubtful; see the notes after them."], "energy_over_the_wurtzite_phase_meV_per_formula_unit": {"layered hexagonal (held flat)": {"r²SCAN+rVV10": 397.9, "r²SCAN": 417.1, "PBEsol": 336.2, "HSE06": 394.8, "methods_agree_on_the_sign": "yes among these, but there is no value in LDA"}}, "lowest_of_these": {"r²SCAN+rVV10": "wurtzite", "r²SCAN": "wurtzite", "PBEsol": "wurtzite", "LDA": "wurtzite", "HSE06": "wurtzite"}, "changes": {"from": "AlN with Sc on 41.7% of the cation sites, as a (0001) film at 0% biaxial strain", "the layered hexagonal (held flat) phase's energy over the wurtzite phase's, in meV per formula unit": {"r²SCAN+rVV10": 228.3, "r²SCAN": 229.3, "PBEsol": 214.3, "HSE06": 225.7, "methods_agree_on_the_sign": "yes among these, but there is no value in LDA"}, "the wurtzite phase's gap, in eV": {"r²SCAN+rVV10": 0.24, "r²SCAN": 0.18, "PBEsol": 0.36, "LDA": 0.52, "HSE06": 0.29, "methods_agree_on_the_sign": "yes"}, "the wurtzite phase's last filled and first empty levels, in eV": {"HSE06": [-0.21, 0.09]}}, "phases": {"wurtzite": {"search": "PET-MAD relaxed 17 starts, of which 17 kept this phase, and r²SCAN+rVV10 refined 1.", "r²SCAN+rVV10": {"a_A": 3.209, "c_A": 5.184, "c_over_a": 1.616, "mean_u": 0.3824, "least_and_most_buckling_of_a_column_A": [0.44, 0.72], "volume_per_cation_site_A3": 23.11, "by_element": {"Al": {"coordination": 4.0, "bond_A": 1.894, "bader_charge_e": 2.49}, "Sc": {"coordination": 4.0, "bond_A": 2.054, "bader_charge_e": 1.86}, "N": {"coordination": 3.8, "bond_A": 1.943, "bader_charge_e": -2.23}}, "mean_stress_in_the_plane_GPa": -8.3}, "r²SCAN": {"a_A": 3.208, "c_A": 5.204}, "PBEsol": {"a_A": 3.219, "c_A": 5.163}, "LDA": {"a_A": 3.203, "c_A": 5.097}, "gap_eV": {"r²SCAN+rVV10": 3.8, "r²SCAN": 3.82, "PBEsol": 3.37, "LDA": 3.34, "HSE06": 4.72}}, "layered hexagonal (held flat)": {"r²SCAN+rVV10": {"a_A": 3.209, "c_A": 4.633, "c_over_a": 1.444, "mean_u": 0.5, "least_and_most_buckling_of_a_column_A": [0.0, 0.0], "volume_per_cation_site_A3": 20.66, "by_element": {"Al": {"coordination": 3.2, "bond_A": 1.801, "bader_charge_e": 2.51}, "Sc": {"coordination": 4.0, "bond_A": 1.998, "bader_charge_e": 1.84}, "N": {"coordination": 3.2, "bond_A": 1.86, "bader_charge_e": -2.23}}, "mean_stress_in_the_plane_GPa": -43.5}, "r²SCAN": {"a_A": 3.208, "c_A": 4.674}, "PBEsol": {"a_A": 3.219, "c_A": 4.569}, "gap_eV": {"r²SCAN+rVV10": 1.64, "r²SCAN": 1.72, "PBEsol": 1.15, "HSE06": 2.37}, "last_filled_and_first_empty_levels'_shifts_from_the_wurtzite_phase_eV": {"HSE06": [1.5, -0.86]}}}, "r²SCAN+rVV10_structure_of_the_wurtzite_phase": {"cell_A": [[9.626, 0.0, 0.0], [0.0, 11.115, 0.0], [0.0, 0.0, 10.369]], "fractional_positions": {"Al": "0.9984 0.0048 0.9939; 0.1644 0.2434 0.9949; 0.9930 0.0053 0.5050; 0.1546 0.2518 0.5059; 0.9951 0.1670 0.7508; 0.1579 0.4122 0.7487; 0.9963 0.6698 0.2598; 0.1593 0.9214 0.2544; 0.9916 0.4967 0.5098; 0.9937 0.6673 0.7447; 0.1599 0.9196 0.7488; 0.3329 0.1705 0.2578; 0.5052 0.4113 0.2588; 0.5092 0.2494 0.5009; 0.5032 0.7513 0.9973; 0.5080 0.9213 0.2534; 0.5050 0.9144 0.7494; 0.8339 0.2502 0.9893; 0.6757 0.0009 0.5057; 0.8348 0.2499 0.5120; 0.6735 0.1634 0.7450; 0.8325 0.4157 0.7482; 0.6643 0.4977 0.9963; 0.8380 0.9132 0.2557; 0.6778 0.4987 0.5059; 0.8333 0.7484 0.5036; 0.6738 0.6672 0.7531; 0.8383 0.9174 0.7441", "Sc": "0.0016 0.1605 0.2466; 0.1618 0.4118 0.2508; 0.9943 0.4956 0.9886; 0.1556 0.7577 0.0034; 0.1554 0.7558 0.4963; 0.3330 0.9982 0.0060; 0.5035 0.2510 0.0016; 0.3344 0.0043 0.4852; 0.3299 0.1627 0.7401; 0.5067 0.4159 0.7414; 0.3334 0.4954 0.0037; 0.3354 0.6736 0.2468; 0.3315 0.4928 0.4939; 0.5126 0.7538 0.5047; 0.3296 0.6710 0.7531; 0.6743 0.9983 0.9929; 0.6713 0.1638 0.2569; 0.8316 0.4183 0.2525; 0.8332 0.7526 0.9966; 0.6674 0.6665 0.2458", "N": "0.9974 0.9881 0.1790; 0.1773 0.2393 0.1781; 0.9935 0.1673 0.4504; 0.1452 0.4110 0.4488; 0.9987 0.0045 0.6883; 0.1493 0.2527 0.6874; 0.9983 0.1676 0.9379; 0.1652 0.4009 0.9327; 0.9992 0.5157 0.1878; 0.1532 0.7590 0.2092; 0.9849 0.6561 0.4436; 0.1472 0.9312 0.4335; 0.9967 0.5005 0.6966; 0.1498 0.7578 0.6974; 0.9973 0.6654 0.9240; 0.1565 0.9288 0.9311; 0.3345 0.0018 0.2173; 0.4931 0.2501 0.2044; 0.3300 0.1889 0.4454; 0.5220 0.4113 0.4450; 0.3338 0.9816 0.6891; 0.5133 0.2398 0.6829; 0.3271 0.1685 0.9382; 0.5074 0.4209 0.9370; 0.3444 0.4926 0.2101; 0.5036 0.7680 0.1808; 0.3356 0.6714 0.4476; 0.5204 0.9259 0.4341; 0.3189 0.4938 0.6948; 0.5153 0.7516 0.7019; 0.3368 0.6737 0.9574; 0.5021 0.9081 0.9309; 0.6749 0.9899 0.1948; 0.8359 0.2510 0.1722; 0.6746 0.1648 0.4572; 0.8342 0.4106 0.4560; 0.6708 0.9976 0.6919; 0.8342 0.2504 0.6950; 0.6768 0.1700 0.9280; 0.8173 0.4103 0.9315; 0.6544 0.4920 0.1794; 0.8443 0.7550 0.1978; 0.6808 0.6577 0.4447; 0.8361 0.9152 0.4449; 0.6827 0.5091 0.6875; 0.8329 0.7527 0.6904; 0.6582 0.6596 0.9397; 0.8486 0.9221 0.9242"}}, "notes_on_the_results": {"doubts": ["In LDA, the layered phase distorted past our own limit of 0.40 Å rms. It ended 0.49 Å rms from that lattice's sites."]}, "run_times": ["one phase's search with PET-MAD, and its r²SCAN+rVV10 relaxations in our DFT code (96 atoms): 173 s on 4 vCPUs (AMD EPYC).", "one phase's search with PET-MAD, and its r²SCAN+rVV10 relaxations in our DFT code (96 atoms): 137 s on 8 vCPUs (AMD EPYC).", "one phase's r²SCAN+rVV10 relaxations in our DFT code as a clamped film, with starts and steps from PET-MAD (96 atoms): 198 s on 4 vCPUs (AMD EPYC).", "one route's r²SCAN+rVV10 relaxations and elastic bands in our DFT code, with starts and steps from PET-MAD (96 atoms): 658 s on 8 vCPUs (AMD EPYC).", "r²SCAN+rVV10 single points in our DFT code, with a search for lower electronic states and Bader charges (96 atoms): 265 s on 16 vCPUs (AMD EPYC).", "the phases, bands and saddle relaxed again in r²SCAN, in our DFT code, with steps from PET-MAD (96 atoms): 599 s on 8 vCPUs (AMD EPYC).", "r²SCAN single points in our DFT code, with a search for lower electronic states (96 atoms): 122 s on 16 vCPUs (AMD EPYC).", "the phases, bands and saddle relaxed again in PBEsol, in our DFT code, with steps from PET-MAD (96 atoms): 441 s on 8 vCPUs (AMD EPYC).", "PBEsol single points in our DFT code, with a search for lower electronic states (96 atoms): 42 s on 16 vCPUs (AMD EPYC).", "the phases, bands and saddle relaxed again in LDA, in our DFT code, with steps from PET-MAD (96 atoms): 566 s on 8 vCPUs (AMD EPYC).", "LDA single points in our DFT code, with a search for lower electronic states (96 atoms): 21 s on 16 vCPUs (AMD EPYC).", "HSE06 single points in our DFT code, with a search for lower electronic states (96 atoms): 28 s on one H100."]}